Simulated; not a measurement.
{"formula": "La6MnSn2S14", "space_group": "P3", "property": "refractive index and optical absorption", "method": {"name": "r²SCAN by independent particles, moved to HSE06's gap, without excitons, local fields, phonons or spin–orbit coupling", "program": "dft", "known_error": "We have no test on magnets, and in our tests on 54 other crystals with direct gaps over 1.2 eV, it missed the refractive index measured below the gap by 3% on average."}, "notes": ["In a magnet one shift for all transitions is crude, and those within an ion's own shell, which colour many such crystals, are missing. r²SCAN misplaces the f levels of La, so the transitions from or to them are unreliable.", "The onsets share the error of HSE06's gap. In our tests on eight chalcogenides of divalent manganese, HSE06 missed the measured gap by 0.3 eV on average, and was about 1 eV too narrow in the one oxide.", "Coordinates of k are in the reciprocal axes of the conventional cell.", "The remaining notes are on the crystal's structure and ground state.", "r²SCAN can choose the wrong magnetic order, or give one to a crystal that really has none."], "caution": "The crystal's structure or ground state is in some doubt; see the notes after the results.", "values": {"refractive_index_at_long_wavelengths": 2.5, "electronic_permittivity": 6.23, "refractive_index_at_589_nm": 2.64, "refractive_index_at_589_nm_by_polarisation": {"across c": 2.65, "along c": 2.64}, "birefringence_at_long_wavelengths": 0.006, "birefringence_at_589_nm": 0.007, "abbe_number": 12, "onset_of_direct_absorption_at_1_per_μm_eV": 2.85, "onset_above_band_gap_eV": 0.15, "onset_of_direct_absorption_at_10_per_μm_eV": 3.63, "direct_absorption_at_589_nm_per_μm": 0, "efficiency_of_an_ideal_solar_cell_0.5_μm_thick_by_direct_absorption_percent": 5.5}, "structure": {"cell": {"a": 10.364, "c": 6.049}, "sites": [["La", "3d", 0.1338, 0.3559, 0], ["La", "3d", 0.3574, 0.2248, 0.4959], ["Mn", "1a", 0, 0, 0.7218], ["Sn", "1b", "1/3", "2/3", 0.578], ["Sn", "1c", "2/3", "1/3", 0.0705], ["S", "1b", "1/3", "2/3", 0.189], ["S", "1c", "2/3", "1/3", 0.6822], ["S", "3d", 0.092, 0.2451, 0.484], ["S", "3d", 0.092, 0.5755, 0.7424], ["S", "3d", 0.2444, 0.1501, 0.9539], ["S", "3d", 0.5145, 0.0924, 0.2362]], "relaxed_in": "r²SCAN", "starting_structure": "a guess, made by putting other elements into another crystal's structure, and relaxing or resizing it with learned potentials"}, "ground_state": {"method": "r²SCAN", "program": "dft", "energy_above_hull_meV_per_atom": 0, "magnetic_order": "ferromagnetic", "kind_of_order_is_decided_in_this_method": false}, "notes_on_the_results": {"notes": ["Every transition is moved up by 0.85 eV, which makes the least direct gap 2.81 eV, as in HSE06. The band gap in HSE06 is 2.70 eV, and without a phonon or the flip of a spin nothing is absorbed between the two.", "The transition across r²SCAN's least direct gap, at a point near k = (0, 0, 0.34), is weak: its Kane energy 2|p|²/m is 0.05 eV, as a mean over polarisations (0.07 across c and 0.00 along c). The first transition at that point whose mean Kane energy is 1 eV or more lies 1.18 eV higher.", "Some polarisation reaches 1 per μm at 2.83 eV, and at 2.93 eV all of them do, a spread of 0.09 eV. By axis, it is first reached at 2.83 eV across c and 2.93 eV along c.", "Up to 10 eV, the mean ε₂, smoothed, has peaks of 0.63 at 3.1 eV and 9.8 at 6.8 eV.", "Sunlight (AM1.5G) offers 4.0 mA/cm² above the band gap of 2.70 eV, of which a film 500 nm thick on a mirror, with no reflection at its front, absorbs 2.5. With only the radiative loss of a perfect absorber with that gap, a film's efficiency would be 5.5%.", "The remaining notes are on the crystal's structure and ground state.", "The magnetic order is undecided, since the lowest states are too close to rank with confidence.", "The gap depends on the order: in r²SCAN and on the same k-points, another state, with opposed spins and no net moment, has a gap that is 0.14 eV wider.", "Without a U, the gap in r²SCAN of a compound with moments on an open d shell can be several times too narrow."]}, "run_times": {"this_property": ["HSE06 single point with band energies (23 atoms, 16 k-points, bands at 2 k-points, spin-polarised): 8.0 min on 16 vCPUs (AMD EPYC).", "r²SCAN single point with independent-particle optics, 2 runs (23 atoms, 72 k-points, spin-polarised): 61 s (1 k-point for the optics, 117 empty bands) and 72 min (180 empty bands) on 16 vCPUs (AMD EPYC).", "Together these used 21 vCPU-hours."]}}